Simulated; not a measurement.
{"formula": "CaLa2ZrO6", "space_group": "R-3", "property": "band gap under pressure", "method": {"name": "r²SCAN, from cells of slightly less and more volume with the shape and atoms relaxed, at 0 K", "program": "dft", "known_error": "In our tests of r²SCAN on nine mostly stiff crystals without moments, the gap's dE/d ln V was on average 1.0 eV from the measured one and its dE/dP 7 meV per GPa, though a soft crystal's error per GPa can be many times that."}, "notes": ["The remaining notes are on the crystal's structure and ground state.", "The gap in r²SCAN is typically 20 to 30% too narrow, by our tests."], "caution": "Some of these results are doubtful; see the notes after them.", "values": {"gap_slope_with_pressure_meV_per_GPa": null, "gap_slope_with_log_volume_eV": null, "least_direct_gap_slope_with_log_volume_eV": -2.23, "hydrostatic_bulk_modulus_GPa": 99.3}, "structure": {"cell": {"a": 5.985, "c": 14.381}, "sites": [["Ca", "3a", 0, 0, 0], ["La", "6c", 0, 0, 0.2661], ["Zr", "3b", 0, 0, 0.5], ["O", "18f", 0.04, 0.2999, 0.5868]], "relaxed_in": "r²SCAN", "starting_structure": "a calculated one from the Alexandria database"}, "ground_state": {"method": "r²SCAN", "program": "dft", "energy_above_hull_meV_per_atom": 39, "band_gap_eV": 4.8, "magnetic_order": "none"}, "notes_on_the_results": {"notes": ["With 2% less and more volume (steps of 0.02 in ln V), and the shape and atoms relaxed, the pressure changes by +2.09 and −1.88 GPa, which is a bulk modulus of 99.3 GPa. Each 1% of volume changes a by 0.23% and c by 0.53%.", "The r²SCAN gap changes by +44 meV when squeezed and by −55 meV when stretched. Those make no single slope, as the bottom of the conduction bands moves to another k-point when stretched. The squeezed side alone gives a dE/d ln V of −2.19 eV and the stretched side −2.76, and neither counts as a result.", "The least direct gap changes by +44 meV when squeezed and by −45 meV when stretched, so its dE/d ln V is −2.23 eV and its dE/dP is 22.5 meV per GPa."]}, "run_times": {"this_property": ["r²SCAN relaxation in a fixed cell, 5 runs (10 atoms, 7×7×7 k-mesh): from 6 s (5 steps) to 12 s (4 steps) on 16 vCPUs (AMD EPYC), summing to 43 s.", "r²SCAN single point with band energies, 3 runs (10 atoms, 4×4×4 k-mesh): from 11 s (bands at 44 k-points) to 12 s (bands at 45 k-points) on 4 vCPUs (AMD EPYC), summing to 34 s.", "Together these used 14 vCPU-minutes."]}}